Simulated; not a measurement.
{"formula": "CsRbHfO3", "space_group": "C2/c", "property": "band gap", "method": {"name": "HSE06, without phonons or spin–orbit coupling, but for the values that name the coupling", "program": "dft", "known_error": "In our tests on crystals other than halides to which it gave 4 to 6 eV, HSE06 missed 14 measured band gaps by 0.4 eV on average, nearly always too narrow, and 28 edges of absorption by as much, either way."}, "notes": ["The change that spin–orbit coupling makes to the gap is from HSE06 made self-consistent with it."], "caution": "The crystal's structure or ground state is in some doubt; see the notes after the results.", "values": {"band_gap_eV": 4.86, "gap_type": "direct", "valence_top_at": "Γ", "conduction_bottom_at": "Γ", "least_direct_gap_eV": 4.86, "band_gap_with_spin_orbit_eV": 4.85, "least_direct_gap_with_spin_orbit_eV": 4.85}, "structure": {"cell": {"a": 6.67, "b": 12.977, "c": 5.917, "beta": 95.64}, "sites": [["Cs", "4e", 0, 0.2511, 0.25], ["Rb", "4e", 0, 0.5873, 0.25], ["Hf", "4e", 0, 0.9515, 0.25], ["O", "4e", 0, 0.8035, 0.25], ["O", "8f", 0.1941, 0.0175, 0.4985]], "relaxed_in": "r²SCAN", "starting_structure": "a calculated one from the Alexandria database"}, "ground_state": {"method": "r²SCAN", "program": "dft", "energy_above_hull_meV_per_atom": 19, "band_gap_eV": 4.02, "band_gap_with_spin_orbit_eV": 4.01, "magnetic_order": "none"}, "notes_on_the_results": {"notes": ["The remaining notes are on the crystal's structure and ground state.", "The crystal lies 19 meV per atom above another structure of this formula, one from our own calculations in space group P2_1/m."]}, "run_times": {"this_property": ["HSE06 single point with band energies (12 atoms, 24 k-points, bands at 2 k-points): 16 s on 16 vCPUs (Intel Xeon).", "HSE06 single point (12 atoms, 3×3×3 k-mesh): 10 s on 16 vCPUs (Intel Xeon).", "HSE06+SOC single point (12 atoms, 3×3×3 k-mesh): 39 s on 16 vCPUs (AMD EPYC).", "Together these used 17 vCPU-minutes."]}}